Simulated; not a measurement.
{"material": "amorphous SiO₂/largely crystalline HfO₂ with an oxide layer of 50% Ge and 50% Nb", "family": "dipole layers between amorphous silica and largely crystalline hafnia", "design": {"dopant": "Nb", "codopant": "Ge", "share": 50}, "added_cations_1e14_per_cm2": {"Ge": 3.63, "Nb": 3.63}, "method": "Learned potentials made this structure. NEP89 quenched the two films, and PET-MAD relaxed them, and then, with every mass set to 25 u, melted the middle of the stack at 5000 K, held it at 3200 K for 4.5 ps, cooled it to 1400 K in 9 ps and then to 100 K, and relaxed it. r²SCAN at 500 eV (PAW, Γ point, dipole correction) then relaxed it for up to 12 steps, towards 0.12 eV/Å. Atoms tagged 0 stayed where the potentials put them, and those tagged 2 moved as one body. The undoped stacks' and crystalline oxides' values were calculated beforehand in the DFT code, with the same PAW files. A threshold shift is the vacuum step of a blank, which is the same stack with a layer of HfO₂, less this stack's.", "check_against_measurements": "This method missed its check: for six elements, differences between mean shifts were 0.32 V off, where 0.25 was allowed and predicting no change gives 0.44. That supports a large change's direction, and not its size. The other quantities are unchecked. No measured shift was compared for Ge. No measured shift was compared for Nb.", "limits": "There is no silicon channel, gate metal or fixed charge, and the layer was put at the interface by hand. The potentials have no explicit long-range electrostatics. PET-MAD's energies favour large dipoles more than r²SCAN's do, so it probably exaggerates differences between layers. The slab's free faces can set its gap. The melt's height is fixed by an assumed volume for each oxide, which the added thickness mostly repeats.", "note": "This is one small glass. Its step scatters from glass to glass by 0.6 to 1.2 V, depending on the layer, so only the mean of many is a prediction. A state's shares are as the DFT code divides it among the atoms, and another division would give other shares.", "zero_of_the_shifts": "The blank only adds HfO₂ to HfO₂, which should shift nothing, yet its vacuum step lies 0.26 ± 0.05 V from that of the stack with no layer, for an unknown cause. So the zero of these shifts is unsure by about that much, and those from the blank were mostly more negative than the measured ones. This layer's mean shift is negative from the blank and positive from the stack with no layer, so the calculation doesn't show which way it moves a threshold.", "threshold_shift_of_all_cells_V": {"mean": -0.135, "standard_error": 0.064, "cells": 125, "mean_from_the_stack_with_no_layer": 0.124}, "r2SCAN": {"vacuum_step_hafnia_less_silica_eV": -1.05, "slab_gap_eV": 2.692, "highest_filled_state_shares": {"O": 0.95, "Si": 0.0, "Hf": 0.04, "Nb": 0.01, "Ge": 0.01}, "lowest_empty_state_shares": {"O": 0.35, "Si": 0.0, "Hf": 0.02, "Nb": 0.59, "Ge": 0.05}, "threshold_shift_V": -0.627, "largest_force_left_eV_per_angstrom": 0.956, "dopants": {"Ge": {"effective_coordination_number": 3.91, "oxygen_bond_angstrom": 1.758, "share_of_its_oxygens_on_Si": 0.21, "share_of_its_oxygens_on_Hf": 0.21}, "Nb": {"effective_coordination_number": 4.67, "oxygen_bond_angstrom": 1.932, "share_of_its_oxygens_on_Si": 0.22, "share_of_its_oxygens_on_Hf": 0.28}}, "Si_O_Si_bridges": 44, "oxygens_on_one_Si": 8, "O_O_bonds": 0}, "structure_from_the_learned_potentials": {"cell_angstrom": [10.5, 10.5, 30.0], "elements": "O O O O Si O O Si Si Si O O Si O O O O Si Si O O O O O Si Si O Si O O O O O Si Si Si O Si Si Si Si O O O O O O Si O O O O O O O O O O Si Si Si O O Si O O Si O O O Si O O O Hf O O Hf O O O Hf O O Hf O Hf Hf O O O O Hf Hf Hf O O O Hf Hf O O O O O O O Hf Hf Hf Hf O O Hf Hf O O O O Hf O O Hf Hf O Hf O Hf O O O Hf O O O O O O Hf O O O O O Nb O Ge Ge Nb O O O O O O O O O O O Nb O O Ge O O O Ge Nb O", "tags": "01001011111001110110111010011010100000000111001001101010000100000110111021211212122221222112111221122222221111111222111112112112121212122222121111111111111111111111111111", "positions_angstrom": [[6.782, 2.084, 7.683], [7.326, 0.286, 14.736], [2.41, 1.189, 8.481], [6.141, 0.869, 5.444], [0.558, 6.947, 11.499], [6.708, 7.78, 6.712], [4.734, 6.803, 11.849], [9.312, 2.904, 13.949], [10.003, 4.782, 9.896], [5.498, 7.398, 10.537], [0.407, 5.383, 11.108], [4.824, 8.987, 5.565], [7.979, 6.825, 7.13], [5.716, 10.338, 12.533], [3.678, 4.638, 10.761], [9.88, 7.712, 10.636], [10.348, 5.186, 8.365], [2.366, 0.496, 9.965], [8.498, 7.083, 9.995], [9.706, 1.882, 8.086], [1.312, 1.316, 10.883], [4.885, 10.01, 15.078], [8.546, 5.459, 10.144], [5.014, 4.557, 7.881], [5.155, 10.427, 11.003], [10.426, 5.354, 6.75], [1.465, 5.712, 6.298], [10.351, 1.955, 11.101], [2.053, 9.446, 9.566], [2.702, 5.34, 8.576], [10.109, 3.231, 10.162], [10.083, 3.88, 6.194], [4.101, 4.097, 18.755], [9.359, 0.531, 8.92], [7.016, 2.098, 6.071], [4.957, 0.007, 6.172], [5.346, 5.989, 5.622], [6.513, 0.741, 8.54], [1.21, 9.049, 8.204], [5.143, 7.518, 6.232], [9.977, 2.309, 6.539], [5.023, 6.35, 9.412], [9.038, 0.068, 16.931], [10.03, 2.357, 12.612], [9.336, 6.486, 6.255], [7.905, 10.429, 8.559], [3.677, 0.562, 10.896], [2.366, 6.455, 7.449], [0.948, 1.643, 6.205], [5.071, 8.947, 10.353], [6.065, 0.928, 10.084], [7.331, 5.355, 7.319], [9.635, 9.677, 14.423], [8.602, 1.874, 5.731], [3.35, 4.63, 16.318], [1.222, 7.476, 7.994], [6.362, 3.542, 5.67], [3.753, 7.246, 7.095], [2.174, 0.802, 6.885], [3.318, 5.995, 11.726], [5.979, 4.816, 6.6], [10.334, 9.829, 8.479], [5.356, 10.391, 7.769], [4.13, 4.898, 9.197], [1.809, 9.721, 6.856], [2.17, 7.091, 11.22], [5.852, 0.358, 14.074], [3.577, 0.885, 6.064], [9.341, 0.834, 10.506], [0.761, 4.397, 18.905], [8.849, 0.29, 15.372], [8.545, 7.534, 8.45], [7.676, 5.483, 22.73], [7.645, 9.638, 18.945], [2.424, 6.602, 23.027], [2.421, 6.942, 20.933], [7.688, 7.763, 13.282], [9.426, 1.351, 23.028], [9.364, 6.839, 20.861], [7.674, 8.009, 22.538], [2.726, 10.035, 16.996], [4.174, 4.019, 24.126], [4.166, 2.762, 22.543], [5.925, 7.975, 24.489], [2.424, 1.353, 23.028], [6.093, 5.789, 17.333], [5.926, 6.601, 23.021], [4.174, 9.268, 24.124], [2.427, 5.168, 24.556], [9.486, 9.392, 20.596], [5.892, 9.369, 20.74], [0.672, 8.009, 22.54], [7.788, 8.273, 20.426], [2.197, 0.611, 18.695], [4.118, 2.769, 20.469], [5.928, 5.167, 24.55], [0.673, 2.759, 22.545], [7.583, 1.689, 18.936], [6.056, 0.323, 19.319], [5.926, 1.351, 23.026], [9.426, 2.724, 24.498], [2.422, 7.975, 24.496], [5.925, 10.415, 24.553], [2.426, 10.417, 24.554], [4.174, 0.236, 22.734], [7.674, 2.759, 22.542], [2.49, 4.14, 20.743], [9.582, 5.538, 19.265], [7.719, 3.01, 20.453], [0.656, 2.944, 20.416], [4.235, 8.216, 20.394], [0.757, 6.893, 18.995], [3.375, 7.416, 16.337], [0.675, 9.264, 24.125], [7.676, 9.263, 24.123], [9.426, 10.414, 24.555], [7.682, 4.637, 19.131], [0.618, 9.736, 18.762], [6.088, 6.825, 20.763], [9.362, 0.321, 18.949], [8.149, 7.147, 18.589], [7.676, 0.234, 22.736], [2.37, 5.599, 19.38], [5.789, 5.424, 19.317], [9.424, 7.972, 24.492], [0.786, 8.413, 20.317], [9.334, 5.278, 17.048], [7.677, 4.017, 24.123], [5.931, 1.561, 20.949], [9.424, 5.166, 24.552], [2.578, 2.157, 17.284], [0.676, 4.016, 24.129], [2.344, 1.583, 20.756], [5.924, 2.726, 24.494], [2.683, 9.416, 20.09], [0.676, 0.232, 22.735], [0.677, 5.481, 22.736], [2.424, 2.726, 24.5], [9.427, 6.6, 23.023], [4.166, 8.011, 22.54], [9.495, 4.118, 20.718], [4.174, 5.485, 22.735], [9.389, 1.606, 20.848], [4.787, 4.568, 14.193], [4.166, 9.065, 16.583], [5.552, 3.011, 16.538], [9.322, 8.06, 13.927], [3.903, 3.199, 17.188], [3.314, 5.93, 15.004], [9.334, 7.027, 15.374], [4.982, 9.215, 18.279], [6.901, 7.979, 15.917], [1.416, 6.058, 15.457], [7.124, 5.478, 15.003], [9.48, 1.756, 15.058], [5.376, 1.908, 14.055], [5.793, 3.991, 20.688], [0.167, 7.397, 13.025], [2.751, 5.602, 13.189], [4.283, 1.327, 18.988], [7.675, 6.542, 16.87], [7.733, 3.214, 13.752], [4.108, 6.676, 19.068], [6.511, 7.04, 14.381], [4.808, 7.15, 14.374], [7.109, 7.499, 10.679], [0.475, 1.715, 18.827], [10.308, 5.525, 15.57], [6.097, 3.525, 14.757], [10.064, 4.267, 14.416]]}, "structure_after_r2SCAN": {"cell_angstrom": [10.5, 10.5, 30.0], "elements": "O O O O Si O O Si Si Si O O Si O O O O Si Si O O O O O Si Si O Si O O O O O Si Si Si O Si Si Si Si O O O O O O Si O O O O O O O O O O Si Si Si O O Si O O Si O O O Si O O O Hf O O Hf O O O Hf O O Hf O Hf Hf O O O O Hf Hf Hf O O O Hf Hf O O O O O O O Hf Hf Hf Hf O O Hf Hf O O O O Hf O O Hf Hf O Hf O Hf O O O Hf O O O O O O Hf O O O O O Nb O Ge Ge Nb O O O O O O O O O O O Nb O O Ge O O O Ge Nb O", "tags": "01001011111001110110111010011010100000000111001001101010000100000110111021211212122221222112111221122222221111111222111112112112121212122222121111111111111111111111111111", "positions_angstrom": [[6.782, 2.084, 7.683], [7.792, 0.048, 14.572], [2.41, 1.189, 8.481], [6.141, 0.869, 5.444], [0.7, 6.796, 11.45], [6.708, 7.78, 6.712], [4.909, 6.708, 11.879], [9.83, 2.541, 14.251], [10.042, 4.7, 9.876], [5.58, 7.36, 10.537], [0.586, 5.266, 10.969], [4.824, 8.987, 5.565], [7.979, 6.825, 7.13], [5.921, 10.216, 12.458], [3.763, 4.588, 10.763], [10.008, 7.613, 10.63], [10.348, 5.186, 8.365], [2.412, 0.464, 9.964], [8.585, 7.047, 9.994], [9.706, 1.882, 8.086], [1.357, 1.276, 10.887], [5.313, 9.913, 15.034], [8.618, 5.424, 10.181], [5.014, 4.557, 7.881], [5.228, 10.372, 10.997], [10.426, 5.354, 6.75], [1.465, 5.712, 6.298], [10.38, 1.875, 11.138], [2.076, 9.422, 9.554], [2.702, 5.34, 8.576], [10.088, 3.154, 10.207], [10.083, 3.88, 6.194], [4.37, 3.299, 18.652], [9.359, 0.531, 8.92], [7.016, 2.098, 6.071], [4.957, 0.007, 6.172], [5.346, 5.989, 5.622], [6.513, 0.741, 8.54], [1.21, 9.049, 8.204], [5.143, 7.518, 6.232], [9.977, 2.309, 6.539], [5.03, 6.352, 9.411], [9.296, -0.498, 16.884], [10.066, 2.185, 12.668], [9.336, 6.486, 6.255], [7.905, 10.429, 8.559], [3.729, 0.484, 10.896], [2.366, 6.455, 7.449], [0.948, 1.643, 6.205], [5.129, 8.898, 10.333], [6.075, 0.926, 10.077], [7.331, 5.355, 7.319], [10.024, 9.261, 14.409], [8.602, 1.874, 5.731], [3.114, 4.075, 16.477], [1.222, 7.476, 7.994], [6.362, 3.542, 5.67], [3.753, 7.246, 7.095], [2.174, 0.802, 6.885], [3.475, 5.906, 11.813], [5.979, 4.816, 6.6], [10.334, 9.829, 8.479], [5.356, 10.391, 7.769], [4.13, 4.898, 9.197], [1.809, 9.721, 6.856], [2.322, 6.995, 11.301], [6.269, 0.212, 13.989], [3.577, 0.885, 6.064], [9.369, 0.772, 10.512], [1.032, 3.567, 18.817], [9.265, -0.113, 15.344], [8.545, 7.534, 8.45], [7.984, 4.61, 22.648], [8.009, 8.841, 18.914], [2.732, 5.729, 22.944], [2.728, 6.061, 20.82], [7.828, 7.722, 13.301], [9.734, 0.478, 22.945], [9.618, 5.985, 20.727], [7.982, 7.136, 22.455], [3.002, 9.24, 16.684], [4.482, 3.146, 24.044], [4.474, 1.889, 22.461], [6.232, 7.102, 24.407], [2.732, 0.48, 22.946], [6.52, 4.639, 16.958], [6.234, 5.728, 22.939], [4.482, 8.395, 24.042], [2.735, 4.295, 24.474], [9.83, 8.514, 20.522], [6.12, 8.507, 20.498], [0.979, 7.136, 22.458], [8.056, 7.456, 20.367], [2.543, -0.282, 18.481], [4.412, 1.93, 20.379], [6.236, 4.294, 24.468], [0.98, 1.886, 22.463], [7.889, 0.894, 18.832], [6.384, -0.454, 19.153], [6.233, 0.478, 22.944], [9.733, 1.851, 24.416], [2.73, 7.102, 24.414], [6.232, 9.542, 24.471], [2.734, 9.544, 24.472], [4.482, -0.637, 22.652], [7.982, 1.886, 22.46], [2.787, 3.313, 20.609], [9.849, 4.675, 19.186], [8.015, 2.158, 20.37], [0.991, 2.098, 20.339], [4.512, 7.294, 20.395], [1.041, 6.053, 18.88], [4.074, 6.627, 16.588], [0.982, 8.391, 24.043], [7.983, 8.39, 24.041], [9.733, 9.541, 24.472], [8.037, 3.702, 18.994], [0.924, 8.869, 18.629], [6.377, 5.951, 20.738], [9.709, -0.488, 18.911], [7.947, 6.234, 18.575], [7.983, -0.639, 22.654], [2.69, 4.749, 19.206], [6.208, 4.625, 19.144], [9.732, 7.099, 24.41], [1.107, 7.559, 20.192], [9.605, 4.812, 16.959], [7.984, 3.144, 24.04], [6.254, 0.737, 20.855], [9.732, 4.293, 24.47], [2.808, 1.319, 17.157], [0.983, 3.143, 24.047], [2.662, 0.749, 20.74], [6.232, 1.854, 24.412], [3.036, 8.529, 19.901], [0.983, -0.64, 22.653], [0.985, 4.608, 22.654], [2.731, 1.853, 24.417], [9.735, 5.727, 22.941], [4.474, 7.138, 22.458], [9.809, 3.265, 20.645], [4.482, 4.612, 22.653], [9.688, 0.741, 20.755], [4.89, 4.299, 14.639], [4.598, 8.543, 16.213], [5.547, 2.242, 16.464], [9.488, 7.714, 13.927], [3.891, 2.584, 17.048], [3.493, 5.528, 15.196], [9.484, 6.564, 15.304], [5.508, 8.796, 17.752], [7.048, 7.473, 15.972], [1.662, 6.049, 15.611], [7.268, 5.299, 14.585], [10.18, 1.233, 15.138], [5.953, 1.829, 13.865], [6.089, 3.204, 20.507], [0.27, 6.994, 13.008], [3.018, 5.437, 13.278], [4.528, 0.475, 18.955], [7.866, 5.92, 16.679], [8.271, 2.943, 14.666], [4.501, 5.854, 18.963], [6.593, 6.887, 14.254], [4.892, 7.236, 14.404], [7.192, 7.466, 10.674], [0.842, 0.851, 18.779], [10.67, 5.216, 15.586], [6.364, 3.282, 15.05], [10.82, 3.814, 14.567]]}, "run_times": ["melt and quench of 2 cells with the learned potential PET-MAD, 64 runs (170 atoms): 2,487 to 5,472 s each on 4 vCPUs (AMD EPYC, Intel Xeon).", "r²SCAN relaxation, 128 runs (170 atoms): 121 to 1,749 s each on 16 vCPUs (AMD EPYC, Intel Xeon).", "HSE06 single point, 4 runs (170 atoms): 461 to 986 s each on 16 vCPUs (AMD EPYC, Intel Xeon)."]}